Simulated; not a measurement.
{"formula": "CoTiF6", "space_group": "R-3", "property": "core-level binding energy in X-ray photoemission", "of": {"line": "Ti 2p3/2"}, "method": {"name": "r²SCAN+U (U = 2.3 eV on Co and 1.4 eV on Ti) without the valence electrons' spin–orbit coupling, with a core electron taken out of one atom in a supercell of 64 atoms, and the valence electrons relaxed (ΔSCF)", "program": "dft", "known_error": "We have set no line with a U against a measurement. Without one, r²SCAN's own energies in crystals with a gap were usually too high, by up to 1.3 eV for a 1s line and 3.8 for others."}, "notes": ["The spins were started in the crystal's antiferromagnetic order.", "Counted from the valence band's top, an energy tells as much of that top as of the atom's charge, and a spectrum that is counted from the Fermi level would lie higher.", "The energies are the calculation's own, with no measured line to set their scale. In the supercell, the DFT code's search for a lower state of the electrons was off. Satellites, vibrations and surfaces are left out.", "The remaining notes are on the crystal's structure and ground state.", "In our tests on five chlorides and bromides, the gap in r²SCAN with a U was up to 1.5 eV too narrow. We have tested no fluoride, whose gap may be several eV too narrow.", "r²SCAN+U can choose the wrong magnetic order, or give one to a crystal that really has none."], "caution": "Some of these results are doubtful; see the notes after them.", "values": {"binding_energy_from_the_valence_band_top_eV": 459.9, "counted_from": "the valence band's top"}, "structure": {"cell": {"a": 5.193, "c": 13.442}, "sites": [["Co", "3a", 0, 0, 0], ["Ti", "3b", 0, 0, 0.5], ["F", "18f", 0.0161, 0.4011, 0.2472]], "relaxed_in": "r²SCAN+U (U = 2.3 eV on Co and 1.4 eV on Ti)", "starting_structure": "a calculated one, made by putting other elements into a structure from the Materials Project or the Crystallography Open Database and relaxing it with the learned potential PET-OMat"}, "ground_state": {"method": "r²SCAN+U", "program": "dft", "energy_above_hull_meV_per_atom": 0, "magnetic_order": "antiferromagnetic"}, "notes_on_the_results": {"notes": ["The hole leaves the supercell charged. The DFT code adds 0.78 eV for its periodic images, with the electrons' permittivity of 2.8 to 2.9 that it gives in PBEsol+U.", "The DFT code warns that with the hole the electrons may not have ended in the intended state or in the lowest, so that energy is less sure."]}, "run_times": {"this_property": ["r²SCAN+U single point (16 atoms, 36 k-points, spin-polarised): 18 s on 4 vCPUs (AMD EPYC).", "PBEsol+U DFPT permittivity and Born charges with their ground state (16 atoms, 60 k-points, further k-points of its own for the field's response, spin-polarised): 98 s on 16 vCPUs (AMD EPYC).", "pydefect, image-charge correction: 2 s on 4 vCPUs (AMD EPYC).", "r²SCAN+U ΔSCF core-level binding energy from a ground state and a core-hole run (64 atoms, 9 k-points, spin-polarised): 62 min on 16 vCPUs (AMD EPYC).", "r²SCAN single point (16 atoms, 36 k-points, spin-polarised): 34 s on 4 vCPUs (AMD EPYC).", "r²SCAN ΔSCF core-level binding energy from a ground state and a core-hole run, with its SCF unconverged (64 atoms, 9 k-points, spin-polarised): 5.8 min on 16 vCPUs (AMD EPYC).", "Together these used 19 vCPU-hours."]}}